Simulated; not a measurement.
{"formula": "MgHg2Se3", "space_group": "Imm2", "property": "surface energy and band edges", "of": {"face": "(1 3 2)", "terminations": ["MgHg2Se3, with MgHg2Se3 at 2.14 Å beneath it as cut", "MgHg2Se3, with MgHg2Se3 at 2.14 Å beneath it as cut"]}, "method": {"name": "r²SCAN+rVV10 on a slab, with HSE06 for the band edges that are marked so", "program": "dft", "known_error": "In our tests on ten faces, ionisation energies were on average 0.4 eV off in HSE06 and 0.8 in r²SCAN, and up to 1.1 and 1.7 too low (MgO), and seven faces' affinities 0.3 and 0.4 eV off on average, and up to 0.9 and 1.2; the surface energy is untested."}, "notes": ["The cut breaks 5.1 Hg–Se (2.66 to 2.67 Å) and 2.6 Mg–Se (2.56 to 2.57 Å) bonds per nm², for the two new faces together.", "The slab's two sides end in the same planes, but their atoms may lie differently, so its energy and stress are their means, and any pair of numbers has one for each.", "The slab is bare and stoichiometric. A learned potential (PET-OMat) chose its cut and starting positions, from which r²SCAN+rVV10 relaxed it, with its middle held. A reconstruction may have been missed.", "The values leave out spin–orbit coupling."], "caution": "The crystal's structure or ground state is in some doubt; see the notes after the results.", "values": {"mean_surface_energy_J_per_m2": 0.4, "ionisation_energy_eV": [5.78, 5.83], "electron_affinity_eV": [5.29, 5.34], "ionisation_energy_hse06_eV": [6.04, 6.09], "electron_affinity_hse06_eV": [5.08, 5.13], "mean_tensile_surface_stress_averaged_over_directions_N_per_m": 0.3, "outer_atoms_move_out_from_slab_middle_A": [{"Se": 0.21, "Mg": -0.55, "Hg": {"least": -0.6, "greatest": -0.49}}, {"Se": 0.2, "Mg": -0.52, "Hg": -0.57}]}, "structure": {"cell": {"a": 4.314, "b": 12.865, "c": 6.041}, "sites": [["Mg", "2a", 0, 0, 0], ["Hg", "4d", 0, 0.3343, 0.0058], ["Se", "2b", 0, 0.5, 0.2712], ["Se", "4d", 0, 0.1619, 0.2479]], "relaxed_in": "r²SCAN+rVV10", "starting_structure": "a calculated one from the Alexandria database", "slab": {"atoms": 48, "thickness_A": 17.1, "surface_cell": {"a": 7.43, "b": 10.53, "gamma": 90.3}}}, "ground_state": {"method": "r²SCAN+rVV10", "program": "dft", "energy_above_hull_meV_per_atom": 36, "magnetic_order": "none"}, "notes_on_the_results": {"notes": ["The remaining notes are on the crystal's structure and ground state.", "In r²SCAN+rVV10, a gap as narrow as this crystal's is often half the real one, or less."]}, "run_times": {"this_property": ["The learned potential PET-OMat, first guess at the structure, which DFT may not use (6 atoms): 8 s on 4 vCPUs (AMD EPYC).", "The learned potential PET-OMat, screening and relaxations of candidate slabs, 3 runs (at most 128 atoms): from 31 s (1 face) to 3.2 min (14 faces) on 16 vCPUs (AMD EPYC), summing to 4.5 min.", "r²SCAN+rVV10 relaxation in a fixed cell (12 atoms, 24 k-points, cell with vacuum, 5 steps): 35 s on 4 vCPUs (Intel Xeon 6975P-C).", "r²SCAN+rVV10 single point, 8 runs: from 8 s (12 atoms, 12 k-points, cell with vacuum) to 2.1 min (30 atoms, 12 k-points, cell with vacuum) on 4 vCPUs, summing to 6.9 min.", "r²SCAN+rVV10 single point, 5 runs (cell with vacuum): from 22 s (30 atoms, 6 k-points) to 99 s (48 atoms, 12 k-points) on 16 vCPUs, summing to 4.3 min.", "r²SCAN+rVV10 relaxation in a fixed cell (18 atoms, 24 k-points, cell with vacuum, 6 steps): 3.1 min on 4 vCPUs (AMD EPYC 7R43).", "r²SCAN+rVV10 relaxation in a fixed cell, 4 runs (cell with vacuum): from 35 s (30 atoms, 8 k-points, 6 steps) to 1.7 min (48 atoms, 9 k-points, 7 steps) on 16 vCPUs, summing to 3.7 min.", "r²SCAN+rVV10 single point with band energies, 3 runs (cell with vacuum): from 38 s (18 atoms, 35 k-points, bands at 26 k-points) to 2.5 min (48 atoms, 12 k-points, bands at 17 k-points) on 16 vCPUs, summing to 4.3 min.", "r²SCAN+rVV10 single point with band energies (6 atoms, 135 k-points, bands at 1 k-point): 5 s on 4 vCPUs (AMD EPYC 9R45).", "HSE06 single point, 4 runs: from 23 s (6 atoms, 135 k-points) to 3.4 min (30 atoms, 6 k-points, cell with vacuum) on 16 vCPUs (Intel Xeon), summing to 7.7 min.", "Together these used 7.3 vCPU-hours.", "These runs were for 3 cuts of its faces together."]}}